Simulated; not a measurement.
{"formula": "Ti5Al2C3", "space_group": "R-3m", "property": "core-level shift in X-ray photoemission", "of": {"line": "C 1s", "reference": "graphite, in space group 194"}, "method": {"name": "r²SCAN without spin–orbit coupling, with a core electron lifted to the Fermi level on one atom in a supercell of 160 atoms, and the valence electrons relaxed (ΔSCF). Our own script subtracts the reference crystal's result", "program": "VASP 6.6.1", "known_error": "In our tests on 43 lines of metals it missed the measured shifts by 0.3 eV on average, and Pd's and Pt's in intermetallics were about 0.6 too high."}, "notes": ["The sites of C are numbered as the structure lists them, and a value without a site is the mean over its atoms.", "A positive shift is a higher binding energy than the reference's. The initial-state part is from the level's depth in the ground state, and the screening part is positive where the hole is screened less well than in the reference. Satellites, vibrations and surfaces are left out.", "The level's depth is from the crystal's own cell, and the screening part from two runs of the supercell with the same settings, with the hole and without. There the hole's atom is a species of its own, and the others may have softer PAW files.", "The reference was calculated at its measured structure."], "structure": {"cell": {"a": 3.064, "c": 48.531}, "sites": [["Ti", "3a", 0, 0, 0], ["Ti", "6c", 0, 0, 0.1903], ["Ti", "6c", 0, 0, 0.2845], ["Al", "6c", 0, 0, 0.0961], ["C", "3b", 0, 0, 0.5], ["C", "6c", 0, 0, 0.36]], "relaxed_in": "r²SCAN", "starting_structure": "a calculated one from the Materials Project"}, "values": {"binding_energy_from_the_fermi_level_eV": 281.57, "binding_energy_shift_eV": -2.83, "initial_state_part_eV": -1.62, "screening_part_eV": -1.2, "binding_energy_from_the_fermi_level_by_site_eV": {"C1": 281.61, "C2": 281.56}, "binding_energy_shift_by_site_eV": {"C1": -2.79, "C2": -2.84}, "initial_state_part_by_site_eV": {"C1": -1.63, "C2": -1.62}, "screening_part_by_site_eV": {"C1": -1.17, "C2": -1.22}, "counted_from": "the Fermi level", "reference_counted_from": "the Fermi level"}, "ground_state": {"method": "r²SCAN", "program": "our DFT code", "energy_above_hull_meV_per_atom": 0, "magnetic_order": "none"}, "run_times": {"this_property": ["VASP, r²SCAN ground state with its core levels, 2 runs: 23 s (4 atoms, 7,290 k-points) and 1.9 min (10 atoms, 676 k-points) on 16 vCPUs (AMD EPYC).", "VASP, r²SCAN ΔSCF core-level binding energy from a ground state and a core-hole run, 3 runs: from 6.3 min (96 atoms, 48 k-points) to 52 min (160 atoms, 16 k-points) on 16 vCPUs, summing to 1.7 h.", "Together these used 28 vCPU-hours.", "Its runs, timed or not, include those on its reference."]}}